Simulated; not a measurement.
{"material": "amorphous SiO₂/largely crystalline HfO₂ with an oxide layer of 75% Be and 25% Ta", "family": "dipole layers between amorphous silica and largely crystalline hafnia", "design": {"dopant": "Be", "codopant": "Ta", "share": 25}, "added_cations_1e14_per_cm2": {"Be": 5.44, "Ta": 1.81}, "method": "Learned potentials made this structure. NEP89 quenched the two films, and PET-MAD relaxed them, and then, with every mass set to 25 u, melted the middle of the stack at 5000 K, held it at 3200 K for 4.5 ps, cooled it to 1400 K in 9 ps and then to 100 K, and relaxed it. r²SCAN at 500 eV (PAW, Γ point, dipole correction) then relaxed it for up to 12 steps, towards 0.12 eV/Å. Atoms tagged 0 stayed where the potentials put them, and those tagged 2 moved as one body. The undoped stacks' and crystalline oxides' values were calculated beforehand in the DFT code, with the same PAW files. A threshold shift is the vacuum step of a blank, which is the same stack with a layer of HfO₂, less this stack's.", "check_against_measurements": "This method missed its check: for six elements, differences between mean shifts were 0.32 V off, where 0.25 was allowed and predicting no change gives 0.44. That supports a large change's direction, and not its size. The other quantities are unchecked. No measured shift was compared for Be.", "limits": "There is no silicon channel, gate metal or fixed charge, and the layer was put at the interface by hand. The potentials have no explicit long-range electrostatics. PET-MAD's energies favour large dipoles more than r²SCAN's do, so it probably exaggerates differences between layers. The slab's free faces can set its gap. The melt's height is fixed by an assumed volume for each oxide, which the added thickness mostly repeats.", "note": "This is one small glass. Its step scatters from glass to glass by 0.6 to 1.2 V, depending on the layer, so only the mean of many is a prediction. A state's shares are as the DFT code divides it among the atoms, and another division would give other shares.", "zero_of_the_shifts": "The blank only adds HfO₂ to HfO₂, which should shift nothing, yet its vacuum step lies 0.26 ± 0.05 V from that of the stack with no layer, for an unknown cause. So the zero of these shifts is unsure by about that much, and those from the blank were mostly more negative than the measured ones.", "threshold_shift_of_all_cells_V": {"mean": 0.172, "standard_error": 0.075, "cells": 128, "mean_from_the_stack_with_no_layer": 0.437}, "r2SCAN": {"vacuum_step_hafnia_less_silica_eV": -0.958, "slab_gap_eV": 3.792, "highest_filled_state_shares": {"O": 0.95, "Si": 0.0, "Hf": 0.05, "Be": 0.0, "Ta": 0.0}, "lowest_empty_state_shares": {"O": 0.47, "Si": 0.0, "Hf": 0.52, "Be": 0.0, "Ta": 0.01}, "threshold_shift_V": -0.717, "largest_force_left_eV_per_angstrom": 0.081, "dopants": {"Be": {"effective_coordination_number": 3.19, "oxygen_bond_angstrom": 1.561, "share_of_its_oxygens_on_Si": 0.81, "share_of_its_oxygens_on_Hf": 0.5}, "Ta": {"effective_coordination_number": 4.8, "oxygen_bond_angstrom": 1.926, "share_of_its_oxygens_on_Si": 0.11, "share_of_its_oxygens_on_Hf": 0.89}}, "Si_O_Si_bridges": 38, "oxygens_on_one_Si": 20, "O_O_bonds": 0}, "structure_from_the_learned_potentials": {"cell_angstrom": [10.5, 10.5, 28.0], "elements": "O O O Si O O O Si Si Si O O O O Si O O O O O O O O O O Si Si O O O Si Si O Si O O Si O O O Si Si Si O Si O O Si O O O O O O O O Si O Si O O Si Si O Si O Si Si O Si O O O Hf O O Hf O O Hf O O O Hf O O Hf Hf Hf O O Hf Hf O O O Hf Hf O O O O O O O Hf O Hf Hf Hf O O O O O O O Hf O O Hf O O Hf O Hf O O O Hf Hf O Hf O O O O O O O O Hf Hf O Be O Be O O Ta Ta O O Be Be O Be O O Be O O O", "tags": "1001110110101101100000101001101011100010000010100111001000101100001101112212211111121222211122112122221221111212122211112211211111112121122221211111111111111111111", "positions_angstrom": [[5.02, 4.304, 10.334], [8.244, 7.063, 5.078], [1.873, 1.411, 6.897], [3.045, 6.066, 13.998], [6.816, 4.262, 14.309], [2.126, 5.901, 10.06], [1.326, 9.439, 7.166], [6.176, 5.631, 10.432], [10.141, 2.829, 9.482], [7.905, 9.722, 8.373], [7.094, 1.236, 11.597], [9.821, 8.393, 6.356], [6.897, 5.189, 11.796], [0.376, 4.734, 11.934], [4.308, 3.884, 6.286], [2.558, 0.217, 12.16], [6.104, 2.188, 9.408], [9.495, 9.501, 8.703], [7.973, 9.884, 5.162], [5.726, 4.216, 5.563], [7.394, 2.097, 5.43], [3.8, 10.243, 7.391], [9.462, 1.76, 10.425], [7.485, 3.846, 7.479], [7.189, 5.728, 9.184], [7.238, 3.66, 5.866], [0.405, 1.994, 6.646], [1.141, 3.366, 9.831], [8.168, 2.188, 17.9], [1.698, 5.361, 7.633], [9.259, 9.179, 13.078], [2.68, 9.256, 8.014], [2.81, 3.903, 11.724], [3.405, 9.946, 10.992], [1.179, 4.56, 17.014], [7.784, 0.582, 7.492], [1.443, 4.853, 6.102], [3.001, 4.612, 5.592], [4.68, 3.374, 13.06], [8.394, 4.509, 5.088], [8.338, 4.94, 8.337], [3.43, 1.327, 7.287], [1.965, 6.646, 8.572], [0.536, 7.417, 8.629], [6.224, 0.804, 10.272], [4.382, 4.26, 7.89], [9.289, 4.227, 9.396], [0.031, 8.687, 7.759], [7.431, 8.528, 7.335], [2.597, 9.712, 9.594], [7.759, 8.898, 12.478], [4.085, 5.962, 12.687], [0.649, 3.451, 6.01], [0.347, 5.81, 5.299], [6.95, 10.013, 9.619], [4.195, 2.248, 6.199], [9.213, 5.822, 5.614], [9.158, 5.789, 7.241], [5.615, 3.217, 14.393], [9.852, 1.128, 5.766], [6.6, 6.799, 13.868], [1.578, 4.535, 10.868], [8.248, 0.815, 5.938], [3.086, 7.684, 7.953], [8.273, 8.459, 5.919], [10.147, 2.132, 8.042], [7.309, 5.48, 13.363], [4.812, 3.17, 9.082], [3.798, 1.894, 8.759], [9.782, 4.206, 13.038], [9.189, 8.24, 14.457], [5.28, 6.928, 10.552], [9.151, 1.084, 20.646], [5.228, 9.921, 21.347], [0.843, 10.339, 18.799], [3.954, 2.778, 22.545], [5.427, 6.242, 21.034], [3.523, 10.032, 14.439], [5.94, 9.492, 19.35], [1.486, 3.165, 15.46], [5.785, 2.61, 18.873], [4.746, 3.47, 15.73], [8.927, 5.525, 13.45], [2.847, 7.804, 22.291], [1.046, 9.425, 14.946], [1.059, 4.454, 20.852], [5.321, 2.708, 21.004], [7.781, 1.042, 22.183], [0.39, 6.451, 20.834], [4.812, 0.228, 10.826], [6.165, 1.705, 14.512], [3.039, 7.209, 17.248], [2.607, 4.457, 22.154], [3.408, 9.759, 22.74], [8.777, 3.673, 20.386], [7.032, 7.038, 19.864], [10.489, 2.652, 21.111], [2.599, 0.696, 17.933], [6.026, 8.19, 21.836], [6.876, 6.029, 22.532], [3.813, 4.362, 20.509], [6.342, 4.427, 20.628], [5.174, 7.853, 17.206], [8.741, 9.563, 22.145], [1.153, 8.399, 21.382], [8.056, 4.146, 18.514], [8.98, 7.58, 17.238], [1.917, 8.914, 13.257], [4.89, 3.906, 17.607], [8.002, 7.663, 21.706], [4.622, 0.688, 17.313], [9.15, 2.711, 22.664], [6.754, 9.873, 16.872], [1.476, 2.787, 22.717], [1.578, 6.213, 22.596], [1.131, 0.796, 21.176], [8.75, 3.102, 12.546], [6.977, 8.217, 18.17], [9.552, 10.443, 16.394], [3.142, 2.743, 18.166], [10.238, 9.892, 20.583], [3.881, 7.832, 20.633], [9.556, 5.598, 19.192], [6.614, 0.728, 18.426], [6.165, 0.098, 22.922], [4.843, 9.602, 16.049], [1.422, 6.337, 18.912], [0.504, 2.665, 19.049], [3.504, 8.486, 11.752], [1.993, 4.217, 18.878], [9.861, 1.052, 17.998], [9.082, 4.754, 16.867], [7.913, 4.355, 22.03], [9.031, 0.224, 13.602], [6.444, 0.98, 20.618], [2.545, 2.102, 14.062], [1.264, 1.498, 16.686], [6.675, 2.794, 22.513], [9.306, 6.088, 22.042], [3.831, 0.982, 20.669], [4.032, 6.07, 22.554], [7.1, 0.369, 13.448], [2.706, 1.178, 22.315], [2.976, 9.266, 17.221], [8.524, 2.08, 11.517], [3.617, 5.393, 18.01], [4.293, 4.433, 11.912], [9.506, 7.966, 20.28], [0.97, 7.364, 16.595], [10.246, 6.037, 17.516], [10.15, 8.768, 15.957], [0.14, 8.976, 12.322], [3.527, 6.784, 15.383], [3.058, 3.344, 13.252], [4.267, 7.14, 11.635], [6.477, 5.051, 17.818], [3.043, 0.74, 13.627], [2.615, 4.537, 14.331], [1.843, 6.977, 13.464], [6.823, 8.206, 13.578], [6.109, 9.37, 14.32], [0.001, 3.587, 14.372], [8.503, 10.139, 18.783]]}, "structure_after_r2SCAN": {"cell_angstrom": [10.5, 10.5, 28.0], "elements": "O O O Si O O O Si Si Si O O O O Si O O O O O O O O O O Si Si O O O Si Si O Si O O Si O O O Si Si Si O Si O O Si O O O O O O O O Si O Si O O Si Si O Si O Si Si O Si O O O Hf O O Hf O O Hf O O O Hf O O Hf Hf Hf O O Hf Hf O O O Hf Hf O O O O O O O Hf O Hf Hf Hf O O O O O O O Hf O O Hf O O Hf O Hf O O O Hf Hf O Hf O O O O O O O O Hf Hf O Be O Be O O Ta Ta O O Be Be O Be O O Be O O O", "tags": "1001110110101101100000101001101011100010000010100111001000101100001101112212211111121222211122112122221221111212122211112211211111112121122221211111111111111111111", "positions_angstrom": [[5.029, 4.323, 10.309], [8.244, 7.063, 5.078], [1.873, 1.411, 6.897], [3.022, 6.182, 13.9], [6.738, 4.587, 14.284], [2.13, 5.928, 10.057], [1.326, 9.439, 7.166], [6.147, 5.685, 10.357], [10.168, 2.848, 9.475], [7.905, 9.722, 8.373], [7.098, 1.365, 11.563], [9.821, 8.393, 6.356], [6.883, 5.314, 11.728], [0.351, 4.756, 11.886], [4.308, 3.884, 6.286], [2.563, 0.308, 12.092], [6.12, 2.21, 9.354], [9.495, 9.501, 8.703], [7.973, 9.884, 5.162], [5.726, 4.216, 5.563], [7.394, 2.097, 5.43], [3.8, 10.243, 7.391], [9.536, 1.805, 10.473], [7.485, 3.846, 7.479], [7.187, 5.76, 9.134], [7.238, 3.66, 5.866], [0.405, 1.994, 6.646], [1.165, 3.408, 9.788], [8.184, 2.347, 17.757], [1.698, 5.361, 7.633], [9.305, 9.403, 12.936], [2.68, 9.256, 8.014], [2.818, 3.953, 11.692], [3.429, 10.018, 10.958], [1.151, 4.725, 16.896], [7.784, 0.582, 7.492], [1.443, 4.853, 6.102], [3.001, 4.612, 5.592], [4.701, 3.465, 13.024], [8.394, 4.509, 5.088], [8.338, 4.94, 8.337], [3.43, 1.327, 7.287], [1.965, 6.646, 8.572], [0.536, 7.417, 8.629], [6.252, 0.853, 10.259], [4.382, 4.26, 7.89], [9.28, 4.226, 9.399], [0.031, 8.687, 7.759], [7.431, 8.528, 7.335], [2.603, 9.734, 9.584], [7.797, 9.184, 12.351], [4.091, 6.04, 12.618], [0.649, 3.451, 6.01], [0.347, 5.81, 5.299], [6.97, 10.049, 9.626], [4.195, 2.248, 6.199], [9.213, 5.822, 5.614], [9.158, 5.789, 7.241], [5.638, 3.439, 14.364], [9.852, 1.128, 5.766], [6.623, 7.085, 13.654], [1.574, 4.565, 10.849], [8.248, 0.815, 5.938], [3.086, 7.684, 7.953], [8.273, 8.459, 5.919], [10.147, 2.132, 8.042], [7.294, 5.712, 13.266], [4.814, 3.175, 9.073], [3.798, 1.894, 8.759], [9.732, 4.312, 13.0], [9.173, 8.456, 14.315], [5.217, 6.96, 10.424], [9.106, 1.27, 20.523], [5.182, 10.106, 21.224], [0.846, 10.527, 18.701], [3.908, 2.964, 22.421], [5.382, 6.427, 20.911], [3.526, 10.16, 14.367], [5.976, 9.65, 19.246], [1.478, 3.307, 15.373], [5.85, 2.82, 18.736], [4.707, 3.657, 15.664], [8.916, 5.675, 13.355], [2.802, 7.989, 22.167], [1.055, 9.527, 14.861], [1.014, 4.64, 20.728], [5.276, 2.894, 20.881], [7.736, 1.227, 22.059], [0.344, 6.636, 20.711], [4.83, 0.301, 10.793], [6.327, 1.993, 14.547], [2.95, 7.378, 17.139], [2.562, 4.643, 22.03], [3.363, 9.944, 22.616], [8.725, 3.841, 20.262], [6.987, 7.196, 19.749], [10.443, 2.838, 20.988], [2.613, 0.856, 17.877], [5.981, 8.375, 21.712], [6.83, 6.214, 22.408], [3.768, 4.547, 20.385], [6.296, 4.612, 20.504], [5.134, 8.005, 17.088], [8.696, 9.748, 22.021], [1.107, 8.584, 21.258], [7.989, 4.288, 18.397], [8.931, 7.731, 17.083], [1.918, 9.005, 13.19], [4.864, 4.116, 17.53], [7.957, 7.848, 21.582], [4.642, 0.843, 17.228], [9.104, 2.897, 22.54], [6.766, 10.0, 16.779], [1.431, 2.973, 22.593], [1.532, 6.398, 22.472], [1.086, 0.981, 21.052], [8.678, 3.206, 12.541], [6.906, 8.317, 18.036], [9.545, 10.638, 16.229], [3.142, 2.921, 18.093], [10.193, 10.077, 20.459], [3.835, 8.017, 20.509], [9.486, 5.771, 19.064], [6.652, 0.888, 18.311], [6.119, 0.284, 22.798], [4.845, 9.762, 15.964], [1.365, 6.504, 18.795], [0.482, 2.857, 18.934], [3.572, 8.577, 11.737], [1.955, 4.395, 18.764], [9.881, 1.231, 17.847], [9.031, 4.883, 16.747], [7.868, 4.54, 21.906], [9.16, 0.456, 13.459], [6.399, 1.165, 20.494], [2.532, 2.205, 14.0], [1.287, 1.652, 16.611], [6.629, 2.979, 22.389], [9.26, 6.273, 21.918], [3.785, 1.167, 20.545], [3.987, 6.255, 22.43], [7.214, 0.647, 13.47], [2.661, 1.363, 22.192], [2.974, 9.433, 17.154], [8.55, 2.168, 11.504], [3.582, 5.596, 17.905], [4.296, 4.509, 11.874], [9.459, 8.147, 20.154], [0.917, 7.515, 16.488], [10.181, 6.175, 17.393], [10.1, 8.936, 15.846], [0.181, 9.112, 12.199], [3.47, 6.946, 15.271], [3.076, 3.436, 13.22], [4.289, 7.215, 11.574], [6.448, 5.275, 17.703], [3.023, 0.846, 13.552], [2.602, 4.655, 14.251], [1.815, 7.058, 13.319], [6.851, 8.503, 13.424], [6.156, 9.649, 14.219], [-0.052, 3.717, 14.344], [8.568, 10.339, 18.654]]}, "run_times": ["melt and quench of 2 cells with the learned potential PET-MAD, 64 runs (163 atoms): 3,108 to 7,064 s each on 4 vCPUs (AMD EPYC).", "r²SCAN relaxation, 128 runs (163 atoms): 104 to 1,560 s each on 16 vCPUs (AMD EPYC, Intel Xeon).", "HSE06 single point, 4 runs (163 atoms): 369 to 661 s each on 16 vCPUs (AMD EPYC, Intel Xeon)."]}